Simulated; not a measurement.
{"formula": "CaIn2P2", "space_group": "P6_3/mmc", "property": "infrared spectrum", "method": {"name": "r²SCAN, from the harmonic vibrations at Γ and the Born charges", "program": "dft", "known_error": "In our tests of r²SCAN on 200 measured infrared and Raman lines of 41 crystals, half of the frequencies were within 1.6% and nine in ten within 7%, soft ones worst, but no intensity was compared with a measurement."}, "notes": ["By symmetry, the optical modes are 2A1g + 2E1g + 2E2g, seen in Raman spectra alone; 2A2u + 2E1u, seen in infrared spectra alone; and 2B1g + 3B2u + 3E2u, seen in neither.", "The lines are at their harmonic, transverse frequencies. Stability away from Γ wasn't calculated. Intensities are areas, averaged over directions and for a mole of the formula as it's written. A relative one has the largest as 100, and is null where symmetry forbids the line. Brackets give the direction of the field that is absorbed. Only the main shares of the kinetic energy are given. A line with no motion named may still stretch bonds."], "values": {"infrared_active_lines": 4, "strongest_line_cm-1": 259, "its_intensity_km_per_mol": 1935, "total_intensity_km_per_mol": 3027, "highest_polar_longitudinal_frequency_cm-1": 328, "lines": [{"frequency_cm-1": 40, "symmetry": "E2u", "relative_intensity": null, "raman_active": false, "kinetic_energy": "In 71%, P 16%"}, {"frequency_cm-1": 55, "symmetry": "E2g", "relative_intensity": null, "raman_active": true, "kinetic_energy": "In 87%"}, {"frequency_cm-1": 65, "symmetry": "E1g", "relative_intensity": null, "raman_active": true, "kinetic_energy": "In 89%"}, {"frequency_cm-1": 79, "symmetry": "B1g", "relative_intensity": null, "raman_active": false, "kinetic_energy": "In 88%"}, {"frequency_cm-1": 119, "symmetry": "B2u", "relative_intensity": null, "raman_active": false, "kinetic_energy": "In 43%, P 29%, Ca 28%"}, {"frequency_cm-1": 135, "symmetry": "E2u", "relative_intensity": null, "raman_active": false, "kinetic_energy": "Ca 79%, In 19%"}, {"frequency_cm-1": 136, "symmetry": "E1u (⊥ c)", "relative_intensity": 0, "raman_active": false, "kinetic_energy": "Ca 80%, In 19%"}, {"frequency_cm-1": 163, "symmetry": "A1g", "relative_intensity": null, "raman_active": true, "kinetic_energy": "In 79%, P 21%"}, {"frequency_cm-1": 206, "symmetry": "A2u (∥ c)", "relative_intensity": 3, "raman_active": false, "kinetic_energy": "Ca 75%, In 21%"}, {"frequency_cm-1": 224, "symmetry": "A2u (∥ c)", "relative_intensity": 52, "raman_active": false, "kinetic_energy": "P 78%"}, {"frequency_cm-1": 226, "symmetry": "B2u", "relative_intensity": null, "raman_active": false, "kinetic_energy": "In 50%, Ca 46%"}, {"frequency_cm-1": 258, "symmetry": "E2u", "relative_intensity": null, "raman_active": false, "kinetic_energy": "P 82%", "motion": "stretches In–P"}, {"frequency_cm-1": 259, "symmetry": "E1g", "relative_intensity": null, "raman_active": true, "kinetic_energy": "P 89%", "motion": "stretches In–P"}, {"frequency_cm-1": 259, "symmetry": "E1u (⊥ c)", "relative_intensity": 100, "raman_active": false, "kinetic_energy": "P 80%", "motion": "stretches In–P"}, {"frequency_cm-1": 260, "symmetry": "E2g", "relative_intensity": null, "raman_active": true, "kinetic_energy": "P 87%", "motion": "stretches In–P"}, {"frequency_cm-1": 281, "symmetry": "B1g", "relative_intensity": null, "raman_active": false, "kinetic_energy": "P 88%", "motion": "stretches In–P"}, {"frequency_cm-1": 286, "symmetry": "A1g", "relative_intensity": null, "raman_active": true, "kinetic_energy": "P 79%, In 21%", "motion": "stretches In–P"}, {"frequency_cm-1": 304, "symmetry": "B2u", "relative_intensity": null, "raman_active": false, "kinetic_energy": "P 67%, Ca 26%"}]}, "structure": {"cell": {"a": 4.048, "c": 17.479}, "sites": [["Ca", "2a", 0, 0, 0], ["In", "4f", "1/3", "2/3", 0.1701], ["P", "4f", "1/3", "2/3", 0.6027]], "relaxed_in": "r²SCAN", "starting_structure": "a measured one from the Crystallography Open Database"}, "ground_state": {"method": "r²SCAN", "program": "dft", "energy_above_hull_meV_per_atom": 0, "magnetic_order": "none"}, "notes_on_the_results": {"notes": ["The Born charges, as means over directions and each element's atoms, are 2.78 for Ca, 2.03 for In and −3.42 for P.", "The remaining notes are on the crystal's structure and ground state.", "At its size, the gap in r²SCAN is typically 20 to 40% too narrow, by our tests, and can be under half the real one."]}, "run_times": {"this_property": ["r²SCAN DFPT Γ-point phonons, permittivity and Born charges with their ground state (10 atoms, 128 k-points, 128-point k-mesh for the density and further k-points of its own for the field's response): 95 s on 16 vCPUs (Intel Xeon)."]}}